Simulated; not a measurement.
{"material": "Ni₂Ge on Ga₂AsSb(001)", "family": "semiconductors under one contact", "design": {"semiconductor": "Ga2AsSb", "face": "(001)", "contact": "Ni2Ge"}, "name": "Ni₂Ge on Ga₂AsSb(001)", "semiconductor": "Ga2AsSb", "semiconductor_face": "(001)", "contact": "Ni2Ge", "contact_structure": "Co₂Si type", "contact_space_group": "Pnma", "spin": "none, so any magnetic order is left out", "terminating_element": null, "segregated_element": null, "method": "Periodic cells of alternating semiconductor and contact, each with two interfaces and its own orientation of the contact, which takes the strain. The learned potential PET-MAD chose each cell's endings and arrangement. Our DFT code then relaxed all but the semiconductor's middle in r²SCAN (PAW, 480 eV). A barrier joins r²SCAN's Fermi level to the bulk's HSE06 band edges through the electrostatic potential in that middle, with spin–orbit coupling in the valence edge. It and the interface energy are means of the cell's two interfaces. The interface energy is against the bulk semiconductor and the strained contact, whose strain energy is the learned potential's, at the chemical potentials given, which are in the middle of any range that is left free, and against the pure element for any added atoms. That with no reservoir has each cell at the potentials that favour it least, of those that the two crystals allow with the difference between the two mixed elements held as given. A relaxation has settled once its forces are under 0.12 eV/Å and the next step promises under 0.03 eV, or once they are under 0.35 eV/Å and two steps have gained under 0.03 eV.", "check_against_measurements": {"summary": "The calculated electron barriers were compared with 84 published values, for cleanly laid metals and a few silicides on 16 semiconductors, and their difference between two semiconductors under one contact was 0.42 eV off (root mean square), or 0.38 eV without two partly finished cases. Diamond, SiC, GaN and ZnO were then set aside, as their barriers had been 0.6 to 1.2 eV off in separate checks of changing the contact, and on the other eleven it was 0.30 eV off, against 0.58 eV for predicting none, with barriers that were 0.16 eV too low on average, and nearly 0.4 eV on ZnS, ZnTe and CdTe. The difference between two contacts on one III–V crystal was worse than predicting none, and so was that between two nitrides or other such compounds on Si or Ge. On Ge, counting a later comparison, six of the seven contacts that were calculated under 0.35 eV measure 0.49 to 0.60. The ordered alloys, InAs, GaSb, AlSb, AlP, BP, BAs, BeTe, CdSe, the polar faces of CdS, compound contacts on any of these but Si and Ge, hole barriers, interface energies and the effect of changing the face are unchecked.", "properties": {"electron barrier": {"bar": "missed, with an error in a change of 0.42 eV, against a bar of 0.40 and 1.50 for predicting no change, once two partly finished cases are counted", "least_change_taken_as_resolved": "0.45 eV"}}, "failed": {"a barrier's change between two contacts on one III–V crystal": "an error in a change of 0.22 eV, against a bar of 0.40 and 0.17 for predicting no change", "a barrier's change between two nitrides or other such compounds on Si or Ge": "an error in a change of 0.36 eV, against a bar of 0.40 and 0.26 for predicting no change"}}, "notes": ["with one cell, the barrier is that of the arrangement found, and another search could give a different one", "arsenic's chemical potential is against its layers as r²SCAN relaxed them, which lie much further apart than in grey arsenic", "every interface is clean and at 0 K; the search lets the outer 3 to 4 Å of each crystal mix, which for a reactive metal can take up most or all of the contact, as that may be only 11 Å thick", "the search is short and can miss the lowest arrangement, and the barriers have no image lowering or band bending", "the k-mesh is shifted to leave out the zone's centre, so states at a band's very edge aren't sampled; a negative barrier means that the Fermi level lies in the band, and its size is rough", "VASP supplied the band edges' small steps from the k-mesh to the true extrema, and the spin–orbit shift", "the two mixed elements' chemical potentials differ as the energies of formation of GaAs and GaSb do, or as nearly as the contact allows", "Ga₂AsSb is an ordered crystal, which stands for the alloy with equal parts", "a parent compound's calculated gap is 0.2 to 0.4 eV too narrow, so this crystal's is probably narrower than the real alloy's"], "caution": "Some of these results are doubtful; see the notes after them.", "electron_barrier_eV": 0.22, "hole_barrier_eV": 0.19, "hse06_band_gap_eV": 0.41, "interface_energy_J_per_m2": 0.75, "interface_energy_with_no_reservoir_J_per_m2": 0.83, "values_are": "means over the cells", "cells_without_a_result": 0, "barrier_standard_error_eV": 0.16, "barrier_standard_error_is": "from the difference between a cell's two interfaces", "chemical_potentials_against_the_elements_eV": {"Ga": -0.2, "As": -0.63, "Sb": -0.2, "Ni": -0.19, "Ge": -0.39}, "cells": [{"contact_face": "(010)", "contact_strains_percent": [0.4, -5.2], "area_angstrom2": 104.6, "formula": "As25Ga52Ge47Ni96Sb24", "electron_barrier_eV": 0.22, "hole_barrier_eV": 0.19, "interface_energy_J_per_m2": 0.75, "rough_electron_barriers_at_the_semiconductors_upper_and_lower_faces_from_the_field_in_its_middle_eV": [0.38, 0.05], "k_mesh": [4, 2, 1], "largest_force_eV_per_angstrom": 0.053, "relaxation_settled": true, "thickest_mixed_layer_angstrom": 0.5, "contact_atoms": 143, "contact_atoms_over_3.6_angstrom_from_the_semiconductors": 103, "structure_from_the_learned_potential": {"lattice_angstrom": [[8.351, 0.0, 0.0], [0.0, 12.527, 0.0], [3.916, -2.592, 40.546]], "species": ["Ni", "Ni", "Ni", "Ni", "Ni", "Ni", "Ni", "Ni", "Ni", "Ni", "Ge", "Ge", "Ge", "Ni", "Ge", "Ni", "Ge", "Ge", "Ni", "Ni", "Ge", "Ge", "Ni", "Ni", "Ni", "Ge", "Ge", "Ge", "Ga", "Ni", "Ni", "Ni", "Ni", "Ni", "Ni", "Ni", "Ga", "Ga", "Sb", "Sb", "Sb", "Sb", "Sb", "Sb", "Ga", "Ga", "Ga", "Ga", "Ga", "Ga", "As", "As", "As", "As", "As", "As", "Ga", "Ga", "Ga", "Ga", "Ga", "Ga", "Sb", "Sb", "Sb", "Sb", "Sb", "Sb", "Ga", "Ga", "Ga", "Ga", "Ga", "Ga", "As", "As", "As", "As", "As", "As", "Ga", "Ga", "Ga", "Ga", "Ga", "Ga", "Sb", "Sb", "Sb", "Sb", "Sb", "Sb", "Ga", "Ga", "Ga", "Ga", "Ga", "Ga", "As", "As", "As", "As", "As", "As", "Ga", "Ga", "Ga", "Ga", "Ga", "Ga", "Sb", "Sb", "Sb", "Sb", "Sb", "Sb", "Ga", "Ga", "Ga", "Ga", "Ga", "Ga", "As", "As", "As", "As", "As", "As", "Ga", "Ga", "Ga", "Ga", "Ga", "Ga", "Ga", "As", "Ni", "Ni", "Ni", "Ni", "Ni", "Ni", "Ni", "Ge", "Ge", "Ge", "Ge", "Ge", "Ni", "Ni", "Ge", "Ni", "Ni", "Ni", "Ge", "Ge", "Ni", "Ge", "Ni", "Ni", "Ge", "Ge", "Ge", "Ni", "Ni", "Ni", "Ni", "Ni", "Ni", "Ni", "Ni", "Ni", "Ni", "Ni", "Ni", "Ni", "Ni", "Ni", "Ge", "Ge", "Ge", "Ni", "Ni", "Ni", "Ni", "Ni", "Ni", "Ge", "Ge", "Ge", "Ni", "Ni", "Ni", "Ge", "Ge", "Ge", "Ni", "Ni", "Ni", "Ni", "Ni", "Ni", "Ni", "Ni", "Ni", "Ge", "Ge", "Ge", "Ni", "Ni", "Ni", "Ni", "Ni", "Ni", "Ge", "Ge", "Ge", "Ni", "Ni", "Ni", "Ni", "Ni", "Ni", "Ge", "Ge", "Ge", "Ni", "Ni", "Ni", "Ge", "Ge", "Ge", "Ni", "Ni", "Ni", "Ni", "Ni", "Ni", "Ni", "Ni", "Ni", "Ge", "Ge", "Ge"], "cartesian_positions_angstrom": [[7.924, 3.592, -14.916], [2.364, 11.918, -14.868], [4.691, 4.507, -14.908], [1.9, 8.753, -14.864], [5.078, 7.864, -14.847], [7.45, 0.337, -14.819], [0.566, 6.367, -14.673], [6.148, 10.519, -14.603], [3.294, 2.144, -14.547], [2.087, 4.39, -14.579], [6.527, 5.962, -14.549], [5.939, 2.34, -14.541], [0.372, 10.725, -14.553], [4.846, 0.137, -14.537], [3.815, 10.02, -14.476], [7.631, 8.499, -14.549], [1.004, 1.682, -14.453], [3.098, 6.585, -14.483], [6.286, 4.144, -12.984], [0.698, 12.44, -12.874], [0.357, 4.35, -12.875], [3.733, 3.964, -12.851], [3.416, 8.279, -12.828], [4.816, 6.211, -12.796], [7.684, 2.035, -12.747], [3.099, 0.136, -12.776], [0.977, 8.215, -12.783], [6.567, 12.338, -12.667], [5.898, 8.528, -12.642], [2.121, 10.409, -12.575], [7.654, 10.134, -12.501], [7.656, 6.619, -12.509], [4.834, 10.787, -12.463], [4.863, 1.653, -12.472], [2.005, 5.897, -12.242], [2.157, 2.305, -12.158], [6.232, 5.446, -10.935], [6.268, 2.897, -10.915], [3.759, 6.357, -10.379], [0.514, 10.496, -10.377], [3.652, 10.388, -10.348], [0.382, 2.034, -10.311], [0.336, 6.303, -10.177], [3.833, 2.042, -10.142], [4.121, 4.251, -8.706], [0.076, 4.134, -8.671], [0.078, 12.505, -8.69], [4.103, 8.369, -8.69], [0.135, 8.451, -8.678], [4.048, 12.428, -8.648], [6.252, -0.024, -7.404], [6.267, 4.185, -7.359], [6.284, 8.376, -7.412], [2.058, 12.521, -7.185], [2.102, 4.188, -7.227], [2.116, 8.361, -7.196], [6.263, 10.44, -5.956], [6.257, 2.09, -5.957], [6.27, 6.272, -5.956], [2.087, 10.44, -5.852], [2.089, 2.112, -5.868], [2.087, 6.255, -5.866], [0.0, 10.439, -4.326], [8.351, 2.088, -4.326], [0.0, 6.264, -4.326], [4.176, 10.439, -4.326], [4.176, 2.088, -4.326], [4.176, 6.264, -4.326], [0.0, 0.0, -2.748], [8.351, 4.176, -2.748], [8.351, 8.351, -2.748], [4.176, 12.527, -2.748], [4.176, 4.176, -2.748], [4.176, 8.351, -2.748], [6.264, 0.0, -1.374], [6.264, 4.176, -1.374], [6.264, 8.351, -1.374], [2.088, 12.527, -1.374], [2.088, 4.176, -1.374], [2.088, 8.351, -1.374], [6.264, 10.439, 0.0], [6.264, 2.088, 0.0], [6.264, 6.264, 0.0], [2.088, 10.439, 0.0], [2.088, 2.088, 0.0], [2.088, 6.264, 0.0], [0.0, 10.439, 1.579], [8.351, 2.088, 1.579], [0.0, 6.264, 1.579], [4.176, 10.439, 1.579], [4.176, 2.088, 1.579], [4.176, 6.264, 1.579], [0.0, 0.0, 3.158], [8.351, 4.176, 3.158], [8.351, 8.351, 3.158], [4.176, 12.527, 3.158], [4.176, 4.176, 3.158], [4.176, 8.351, 3.158], [6.264, 0.0, 4.531], [6.264, 4.176, 4.531], [6.264, 8.351, 4.531], [2.088, 12.527, 4.531], [2.088, 4.176, 4.531], [2.088, 8.351, 4.531], [6.24, 10.441, 5.915], [6.235, 2.081, 5.912], [6.248, 6.27, 5.919], [2.117, 10.443, 5.915], [2.103, 2.084, 5.907], [2.101, 6.267, 5.926], [0.004, 10.439, 7.431], [8.346, 2.047, 7.436], [8.345, 6.26, 7.473], [4.164, 2.06, 7.547], [4.18, 6.296, 7.558], [4.18, 10.447, 7.564], [8.334, 4.124, 8.986], [0.019, 8.378, 9.011], [0.014, 12.501, 9.025], [4.16, 4.173, 9.111], [4.211, 8.373, 9.206], [4.158, -0.005, 9.211], [1.981, 4.194, 10.422], [6.399, 8.433, 10.48], [6.33, 4.105, 10.463], [2.013, 8.383, 10.486], [6.363, 0.004, 10.498], [1.984, 12.45, 10.513], [6.791, 6.284, 11.74], [1.62, 2.076, 11.766], [1.599, 6.337, 11.877], [6.792, 10.533, 11.943], [6.855, 1.989, 11.979], [1.578, 10.347, 12.006], [4.245, 3.026, 12.31], [4.169, 5.72, 12.357], [-0.028, 6.121, 13.63], [0.133, 2.409, 13.708], [-0.025, 10.544, 13.852], [2.862, 1.795, 13.871], [5.608, 6.712, 13.895], [2.867, 10.84, 13.96], [5.605, 10.216, 13.968], [3.886, 8.625, 14.026], [4.586, 12.45, 14.022], [1.137, 0.174, 14.091], [7.343, 8.313, 14.098], [6.772, 4.416, 14.182], [5.655, 2.241, 14.143], [2.728, 6.381, 14.121], [1.72, 4.086, 14.201], [7.0, 0.129, 14.225], [1.427, 8.562, 14.229], [4.198, 4.354, 14.327], [7.335, 1.834, 15.897], [1.08, 6.782, 15.837], [2.843, 12.455, 15.947], [1.737, 10.225, 15.964], [5.624, 8.275, 15.933], [0.028, 4.021, 15.98], [6.664, 10.972, 15.937], [3.908, 2.573, 15.935], [4.5, 6.099, 15.972], [7.148, 6.243, 15.989], [1.552, 2.05, 16.05], [4.325, 10.413, 16.133], [3.017, 8.082, 16.176], [0.251, 12.219, 16.211], [5.306, 0.616, 16.208], [5.765, 3.968, 16.263], [8.078, 9.053, 16.221], [2.518, 4.837, 16.276], [5.832, 2.218, 18.112], [0.275, 10.586, 18.15], [3.081, 6.433, 18.129], [-0.019, 2.014, 17.998], [2.764, 10.381, 18.062], [5.608, 6.131, 18.009], [1.739, 3.537, 18.034], [4.534, 11.902, 18.038], [7.327, 7.701, 17.988], [0.661, 5.726, 17.894], [3.442, 1.51, 17.946], [6.247, 9.841, 17.956], [6.895, -0.114, 18.099], [1.329, 8.254, 18.07], [4.093, 4.06, 18.133], [7.133, 4.331, 18.064], [1.527, 0.188, 18.054], [4.297, 8.565, 18.027], [7.406, 6.112, 19.927], [1.826, 1.937, 19.928], [4.613, 10.291, 19.95], [7.19, 1.66, 19.974], [1.601, 10.019, 20.02], [4.412, 5.839, 19.978], [0.102, 3.768, 19.974], [2.876, 12.13, 19.98], [5.655, 7.942, 19.917], [5.255, 0.369, 20.052], [8.019, 8.734, 20.013], [2.462, 4.578, 20.035], [5.904, 4.018, 20.03], [0.333, -0.157, 20.044], [3.11, 8.213, 20.021], [4.156, 2.496, 19.978], [6.931, 10.863, 19.984], [1.366, 6.694, 19.952], [5.902, 2.127, 21.944], [0.336, 10.477, 22.016], [3.13, 6.298, 21.978], [0.1, 1.884, 21.883], [2.886, 10.217, 21.908], [5.67, 6.063, 21.878], [1.858, 3.39, 21.943], [4.638, 11.733, 21.981], [7.424, 7.572, 21.944], [0.764, 5.518, 21.878], [3.531, 1.321, 21.883], [6.316, 9.687, 21.897], [6.958, -0.217, 22.009], [1.388, 8.131, 21.982], [4.184, 3.958, 21.992], [7.163, 4.243, 21.945], [1.574, 0.054, 21.968], [4.378, 8.399, 21.928], [7.467, 5.998, 23.787], [1.924, 1.829, 23.795], [4.688, 10.156, 23.835], [7.224, 1.563, 23.85], [1.685, 9.865, 23.899], [4.49, 5.685, 23.873], [0.182, 3.666, 23.79], [2.928, 11.972, 23.792], [5.724, 7.818, 23.772], [5.369, 0.141, 24.047], [8.131, 8.524, 24.013], [2.553, 4.4, 23.968], [6.04, 3.864, 23.939], [0.395, -0.246, 23.96], [3.217, 8.065, 23.921], [4.277, 2.334, 23.887], [7.042, 10.687, 23.932], [1.467, 6.532, 23.91]]}, "structure_relaxed_in_r2scan": {"lattice_angstrom": [[8.351, 0.0, 0.0], [0.0, 12.527, 0.0], [3.917, -2.579, 40.555]], "species": ["Ni", "Ni", "Ni", "Ni", "Ni", "Ni", "Ni", "Ni", "Ni", "Ni", "Ge", "Ge", "Ge", "Ni", "Ge", "Ni", "Ge", "Ge", "Ni", "Ni", "Ge", "Ge", "Ni", "Ni", "Ni", "Ge", "Ge", "Ge", "Ga", "Ni", "Ni", "Ni", "Ni", "Ni", "Ni", "Ni", "Ga", "Ga", "Sb", "Sb", "Sb", "Sb", "Sb", "Sb", "Ga", "Ga", "Ga", "Ga", "Ga", "Ga", "As", "As", "As", "As", "As", "As", "Ga", "Ga", "Ga", "Ga", "Ga", "Ga", "Sb", "Sb", "Sb", "Sb", "Sb", "Sb", "Ga", "Ga", "Ga", "Ga", "Ga", "Ga", "As", "As", "As", "As", "As", "As", "Ga", "Ga", "Ga", "Ga", "Ga", "Ga", "Sb", "Sb", "Sb", "Sb", "Sb", "Sb", "Ga", "Ga", "Ga", "Ga", "Ga", "Ga", "As", "As", "As", "As", "As", "As", "Ga", "Ga", "Ga", "Ga", "Ga", "Ga", "Sb", "Sb", "Sb", "Sb", "Sb", "Sb", "Ga", "Ga", "Ga", "Ga", "Ga", "Ga", "As", "As", "As", "As", "As", "As", "Ga", "Ga", "Ga", "Ga", "Ga", "Ga", "Ga", "As", "Ni", "Ni", "Ni", "Ni", "Ni", "Ni", "Ni", "Ge", "Ge", "Ge", "Ge", "Ge", "Ni", "Ni", "Ge", "Ni", "Ni", "Ni", "Ge", "Ge", "Ni", "Ge", "Ni", "Ni", "Ge", "Ge", "Ge", "Ni", "Ni", "Ni", "Ni", "Ni", "Ni", "Ni", "Ni", "Ni", "Ni", "Ni", "Ni", "Ni", "Ni", "Ni", "Ge", "Ge", "Ge", "Ni", "Ni", "Ni", "Ni", "Ni", "Ni", "Ge", "Ge", "Ge", "Ni", "Ni", "Ni", "Ge", "Ge", "Ge", "Ni", "Ni", "Ni", "Ni", "Ni", "Ni", "Ni", "Ni", "Ni", "Ge", "Ge", "Ge", "Ni", "Ni", "Ni", "Ni", "Ni", "Ni", "Ge", "Ge", "Ge", "Ni", "Ni", "Ni", "Ni", "Ni", "Ni", "Ge", "Ge", "Ge", "Ni", "Ni", "Ni", "Ge", "Ge", "Ge", "Ni", "Ni", "Ni", "Ni", "Ni", "Ni", "Ni", "Ni", "Ni", "Ge", "Ge", "Ge"], "cartesian_positions_angstrom": [[7.918, 3.575, -14.938], [2.333, 11.909, -14.881], [4.681, 4.566, -14.934], [1.916, 8.762, -14.887], [5.026, 7.859, -14.875], [7.452, 0.358, -14.841], [0.567, 6.349, -14.686], [6.149, 10.517, -14.629], [3.303, 2.14, -14.576], [2.089, 4.367, -14.544], [6.525, 6.014, -14.521], [5.915, 2.339, -14.564], [0.352, 10.712, -14.574], [4.842, 0.124, -14.532], [3.808, 10.052, -14.47], [7.629, 8.488, -14.547], [1.012, 1.692, -14.458], [3.066, 6.579, -14.478], [6.266, 4.149, -13.01], [0.696, 12.436, -12.91], [0.333, 4.361, -12.899], [3.769, 3.955, -12.872], [3.405, 8.307, -12.853], [4.793, 6.226, -12.767], [7.683, 2.047, -12.736], [3.099, 0.138, -12.802], [0.977, 8.24, -12.807], [6.566, 12.348, -12.691], [5.905, 8.506, -12.68], [2.131, 10.436, -12.387], [7.616, 10.148, -12.508], [7.691, 6.611, -12.488], [4.87, 10.763, -12.469], [4.867, 1.647, -12.476], [2.046, 5.806, -12.196], [2.152, 2.353, -12.15], [6.245, 5.448, -10.946], [6.26, 2.901, -10.931], [3.769, 6.325, -10.357], [0.496, 10.502, -10.39], [3.685, 10.378, -10.348], [0.385, 2.04, -10.327], [0.384, 6.273, -10.196], [3.815, 2.058, -10.163], [4.104, 4.242, -8.674], [0.07, 4.12, -8.659], [0.076, 12.506, -8.704], [4.099, 8.364, -8.693], [0.141, 8.441, -8.706], [4.048, 12.428, -8.67], [6.25, -0.022, -7.401], [6.26, 4.179, -7.341], [6.289, 8.364, -7.415], [2.058, 12.516, -7.194], [2.09, 4.182, -7.199], [2.111, 8.361, -7.197], [6.266, 10.433, -5.955], [6.257, 2.078, -5.952], [6.272, 6.276, -5.951], [2.087, 10.438, -5.854], [2.089, 2.091, -5.866], [2.085, 6.266, -5.862], [0.0, 10.439, -4.326], [8.351, 2.088, -4.326], [0.0, 6.264, -4.326], [4.176, 10.439, -4.326], [4.176, 2.088, -4.326], [4.176, 6.264, -4.326], [0.0, 0.0, -2.748], [8.351, 4.176, -2.748], [8.351, 8.351, -2.748], [4.176, 12.527, -2.748], [4.176, 4.176, -2.748], [4.176, 8.351, -2.748], [6.264, 0.0, -1.374], [6.264, 4.176, -1.374], [6.264, 8.351, -1.374], [2.088, 12.527, -1.374], [2.088, 4.176, -1.374], [2.088, 8.351, -1.374], [6.264, 10.439, 0.0], [6.264, 2.088, 0.0], [6.264, 6.264, 0.0], [2.088, 10.439, 0.0], [2.088, 2.088, 0.0], [2.088, 6.264, 0.0], [0.0, 10.439, 1.579], [8.351, 2.088, 1.579], [0.0, 6.264, 1.579], [4.176, 10.439, 1.579], [4.176, 2.088, 1.579], [4.176, 6.264, 1.579], [0.0, 0.0, 3.158], [8.351, 4.176, 3.158], [8.351, 8.351, 3.158], [4.176, 12.527, 3.158], [4.176, 4.176, 3.158], [4.176, 8.351, 3.158], [6.264, 0.0, 4.531], [6.264, 4.176, 4.531], [6.264, 8.351, 4.531], [2.088, 12.527, 4.531], [2.088, 4.176, 4.531], [2.088, 8.351, 4.531], [6.233, 10.44, 5.914], [6.234, 2.079, 5.913], [6.244, 6.27, 5.914], [2.124, 10.443, 5.916], [2.117, 2.082, 5.905], [2.106, 6.267, 5.923], [0.004, 10.438, 7.414], [8.355, 2.036, 7.418], [8.344, 6.264, 7.455], [4.17, 2.067, 7.552], [4.181, 6.307, 7.546], [4.182, 10.449, 7.57], [8.331, 4.118, 8.944], [0.013, 8.38, 8.992], [0.025, 12.491, 9.012], [4.163, 4.192, 9.099], [4.2, 8.373, 9.211], [4.162, -0.001, 9.21], [1.973, 4.209, 10.389], [6.398, 8.436, 10.474], [6.339, 4.114, 10.427], [1.993, 8.375, 10.478], [6.377, 0.015, 10.487], [1.994, 12.448, 10.511], [6.784, 6.285, 11.744], [1.62, 2.096, 11.748], [1.592, 6.33, 11.89], [6.82, 10.544, 11.936], [6.858, 1.996, 11.98], [1.568, 10.336, 12.015], [4.247, 3.035, 12.346], [4.164, 5.733, 12.354], [-0.039, 6.122, 13.644], [0.117, 2.473, 13.681], [-0.028, 10.552, 13.846], [2.843, 1.8, 13.863], [5.6, 6.757, 13.891], [2.904, 10.809, 13.946], [5.587, 10.219, 13.924], [3.886, 8.602, 14.038], [4.574, 12.456, 14.053], [1.114, 0.206, 14.119], [7.358, 8.318, 14.136], [6.738, 4.446, 14.203], [5.655, 2.238, 14.153], [2.708, 6.362, 14.124], [1.746, 4.079, 14.239], [7.001, 0.137, 14.244], [1.43, 8.563, 14.265], [4.228, 4.367, 14.345], [7.364, 1.852, 15.9], [1.07, 6.767, 15.84], [2.835, 12.489, 15.889], [1.763, 10.239, 15.96], [5.616, 8.331, 15.9], [0.02, 4.074, 15.934], [6.652, 10.934, 15.906], [3.899, 2.548, 15.922], [4.531, 6.113, 15.998], [7.123, 6.279, 15.997], [1.531, 2.078, 16.055], [4.315, 10.447, 16.128], [3.016, 8.06, 16.196], [0.229, 12.184, 16.223], [5.35, 0.614, 16.226], [5.766, 3.931, 16.291], [8.113, 9.059, 16.249], [2.533, 4.856, 16.305], [5.852, 2.217, 18.139], [0.303, 10.594, 18.178], [3.118, 6.443, 18.153], [-0.01, 1.938, 18.036], [2.778, 10.313, 18.078], [5.636, 6.042, 18.05], [1.715, 3.516, 18.023], [4.515, 11.887, 18.027], [7.301, 7.683, 17.986], [0.673, 5.721, 17.916], [3.455, 1.505, 17.956], [6.259, 9.843, 17.964], [6.878, -0.155, 18.12], [1.306, 8.218, 18.093], [4.067, 4.018, 18.139], [7.178, 4.291, 18.055], [1.553, 0.168, 18.026], [4.325, 8.549, 18.02], [7.445, 6.112, 19.943], [1.86, 1.944, 19.927], [4.646, 10.302, 19.946], [7.175, 1.627, 19.999], [1.594, 9.988, 20.031], [4.399, 5.808, 19.995], [0.081, 3.716, 19.984], [2.854, 12.09, 19.961], [5.634, 7.891, 19.916], [5.228, 0.366, 20.036], [8.0, 8.725, 20.004], [2.44, 4.572, 20.019], [5.906, 4.025, 20.016], [0.339, -0.138, 20.033], [3.116, 8.223, 20.023], [4.168, 2.498, 19.992], [6.953, 10.864, 19.995], [1.385, 6.696, 19.969], [5.922, 2.162, 21.958], [0.356, 10.516, 22.019], [3.149, 6.333, 21.987], [0.105, 1.848, 21.903], [2.884, 10.205, 21.913], [5.666, 6.037, 21.891], [1.842, 3.378, 21.936], [4.622, 11.728, 21.976], [7.402, 7.569, 21.944], [0.786, 5.51, 21.9], [3.547, 1.321, 21.903], [6.338, 9.686, 21.91], [6.92, -0.227, 22.003], [1.351, 8.118, 21.993], [4.147, 3.943, 21.997], [7.166, 4.263, 21.932], [1.593, 0.066, 21.951], [4.388, 8.424, 21.924], [7.476, 6.028, 23.77], [1.94, 1.863, 23.807], [4.705, 10.182, 23.823], [7.196, 1.577, 23.871], [1.664, 9.87, 23.913], [4.462, 5.694, 23.897], [0.156, 3.664, 23.758], [2.9, 11.964, 23.776], [5.694, 7.809, 23.759], [5.352, 0.151, 24.033], [8.109, 8.53, 24.008], [2.529, 4.4, 23.961], [6.032, 3.919, 23.921], [0.39, -0.194, 23.928], [3.204, 8.105, 23.899], [4.29, 2.358, 23.901], [7.056, 10.709, 23.942], [1.475, 6.548, 23.925]]}}], "notes_on_the_results": {"notes": ["at electron barriers under 0.19 eV the Fermi level is inside r²SCAN's own conduction band, whose electrons may hold the barrier up", "the search could add or remove atoms at the chemical potentials given, as if from a reservoir, and the interface energy includes what that gained; had the two crystals been their only source, with pure elements left over or the alloy's proportions shifted, the same cells would give 0.83 J/m², or less if those elements reacted in turn", "along (001) this ordered alloy is a stack of pure planes, and the search tried only three of each face's four endings, so which parent compound's layer meets the contact, and a surplus of up to a plane, may come from that limit or from only a slight preference"]}, "run_times": ["structure search with the learned potential PET-MAD (244 atoms): 1,479 s on 16 vCPUs (AMD EPYC).", "r²SCAN relaxation in our DFT code (244 atoms): 322 s on 60 vCPUs (Intel Xeon).", "r²SCAN single point in our DFT code (244 atoms): 1,669 s on 60 vCPUs (Intel Xeon)."]}